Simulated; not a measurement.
{"material": "amorphous Ta₂O₅", "defect": "Yb in place of Ta", "method": "These results are calculated by density functional theory, in the hybrid HSE06 unless a key names another functional. The film is modelled by 6 periodic cells, with no surface, which were chosen from 8 for a low energy and a wide gap. First the learned potential PET-MAD-S 1.6 quenched them from the melt at about 70 K/ps, with springs to keep hot anions from pairing. r²SCAN then aged each by keeping whichever of over 100 local disturbances lowered it, and r²SCAN+rVV10 relaxed it to zero stress. Plain r²SCAN then relaxed its atoms once more. Each site is a random Ta atom of a cell. The film only relaxes about the defect, and isn't melted or annealed with it, so an impurity that was there during growth may be bonded otherwise. Our plane-wave PAW DFT code relaxed each charge at fixed volume and spin, first in r²SCAN (500 eV) from distorted starts and from the neighbouring charges' structures, and then in HSE06 (450 eV) from the best of those, at Γ. Spin–orbit coupling and zero-point motion are left out. Charged cells have Kumagai and Oba's correction, and vertical levels that of Gake et al., both in our own code, with the film's dielectric constants from perturbation theory in r²SCAN, at Γ in one to three of its cells.", "known_error": "In our tests, mostly on vacancies, H and main-group guests in oxides and nitrides, a site's thermodynamic level in HSE06 moved by 0.05 eV in VASP at the same structures (root mean square), by 0.2 in a cell four times as large, and by 0.2 with 60% more starts, which moved a mean of six sites by 0.1. Most hardly moved, and a few by 1 eV or more. Those starts moved HSE06's vertical levels by 0.4 eV, and formation energies in both HSE06 and r²SCAN by 0.2, apart from two sites in Si₃N₄. Where we compared them, HSE06's gaps of such cells lay from about 1.5 eV under measured ones (SiO₂ and AlN) to about 1 over (Nb₂O₅), so whether a level near an edge is in a real film's gap isn't settled.", "check_against_measurements": "In HSE06, eleven vertical levels in amorphous oxides were 0.9 eV from measured absorption, photoemission and detrapping energies (root mean square), which misses our bar of 0.6, though an absorption also has the attraction that these leave out. The error in a change was 1.2 eV, against 2.1 for predicting none. HSE06's thermodynamic levels in two silicate glasses failed against redox potentials in melts: under 80% of pairs were in order, and changes were worse than predicting none. A melt compensates each charge and these cells don't, and the errors follow the defect's charge, by about 1 eV for each unit.", "warnings": ["Where a relaxed state has an unpaired hole on the film's anions, its spin was only tried parallel to the 4f shell's."], "definitions": "A level is the Fermi level at which two relaxed charges are equal in energy, whatever barrier lies between them. A vertical level keeps the atoms of its first charge, and has no attraction between electron and hole. Each method's edges are its own highest filled and lowest empty levels of the same cell with nothing added. They can be tail states, and they and the film's own traps can lie on the miscoordinated atoms that a fast quench leaves. U is the level at which a charge gains an electron less that at which it loses one. It is given only at sites where every carrier is on or beside the defect, and the spin on the Yb changes in both steps with no bond between anions made or broken, so its mean needn't be the difference of the mean levels. A carrier counts as spread if under about half of it lies in a sphere of 15 atoms' volume. So small a cell can't hold a shallow, hydrogen-like state. A state with no unpaired electron is spin-restricted. Each method has its own state of each charge, which is the lowest that it found, except that one with a spread carrier has to be 0.7 eV lower to count, and one with a carrier trapped elsewhere 0.5 eV. Charges that weren't tried can be lower, as the film itself can trap further carriers. A bond is any contact within 0.45 Å of the covalent radii's sum that no third atom bridges at over 80°. Formation energies have the Fermi level at the method's own valence edge, and exchange atoms with fcc Yb and bcc Ta. They leave out what the glass itself gained, where undoing the defect shows a gain. If the Yb held all the change, its formal valence would be the charge plus 5. An atom's spin or share is that in its Voronoi cell.", "charges_tried": ["0", "−1", "−2", "−3"], "site": "1 of 6", "place_angstrom": [5.13, 5.49, 10.12], "bonds_of_the_Ta_that_was_there_in_r2scan": "O at 1.82, O at 1.87, O at 1.92, O at 1.99, O at 2.09 Å", "the_host_cells_atoms_by_number_of_bonds_in_r2scan": {"O": {"2": 53, "3": 22}, "Ta": {"5": 9, "6": 20, "7": 1}}, "structure_before_relaxing_made_from_the_r2scan_host": {"lattice_angstrom": [[11.413, -0.349, -0.217], [-0.349, 11.32, 0.13], [-0.217, 0.13, 11.125]], "positions_angstrom": {"O1": [8.39, 8.03, 9.64], "O2": [5.21, 3.06, 1.51], "O3": [7.69, 10.3, 8.72], "O4": [4.25, 1.83, 8.13], "O5": [6.27, 1.08, 4.28], "O6": [5.85, 6.81, 9.1], "O7": [4.13, 5.44, 6.31], "O8": [10.69, 1.02, 4.06], "O9": [8.63, 0.53, 6.04], "O10": [5.92, 9.08, 10.5], "O11": [3.2, 9.25, 10.87], "O12": [-0.06, 3.34, 7.17], "O13": [9.57, 10.36, 0.02], "O14": [6.86, 10.73, 1.04], "O15": [0.57, 10.47, 2.25], "O16": [1.5, 1.7, 1.94], "O17": [8.65, 8.27, 1.44], "O18": [6.28, 3.87, 9.94], "O19": [6.14, 5.51, 0.68], "O20": [3.11, 7.39, 8.04], "O21": [9.28, 5.94, 2.8], "O22": [1.87, -0.03, 10.65], "O23": [9.98, 3.54, 9.46], "O24": [7.25, 4.32, 3.04], "O25": [9.88, 3.52, 2.8], "O26": [8.43, 2.85, 4.96], "O27": [3.79, 1.83, 3.54], "O28": [4.26, 0.06, 5.82], "O29": [0.79, 9.4, 8.11], "O30": [2.76, 4.32, 2.14], "O31": [4.85, 0.27, 10.2], "O32": [7.99, 2.65, 7.74], "O33": [5.07, 8.6, 1.82], "O34": [8.62, 4.3, 0.26], "O35": [10.56, 4.83, 5.13], "O36": [10.38, 7.06, 7.51], "O37": [-0.1, 9.56, 10.89], "O38": [4.64, -0.11, 1.82], "O39": [7.36, 7.9, 7.12], "O40": [9.51, 7.58, 5.26], "O41": [2.03, 5.76, 4.74], "O42": [10.84, 8.05, 3.03], "O43": [1.51, 5.67, 7.2], "O44": [3.31, 2.27, -0.01], "O45": [3.38, 6.04, 10.67], "O46": [-0.06, 10.22, 5.11], "O47": [5.37, 9.81, 4.08], "O48": [7.79, 2.05, 1.37], "O49": [1.08, 4.5, 9.56], "O50": [0.58, 5.94, 2.25], "O51": [5.66, 3.14, 6.14], "O52": [4.26, 6.37, 3.05], "O53": [8.23, 5.36, 8.29], "O54": [10.3, 0.76, 1.53], "O55": [6.51, 0.71, 7.27], "O56": [1.75, 1.97, 8.68], "O57": [1.31, 8.18, 5.63], "O58": [0.87, 3.44, 4.14], "O59": [4.16, 7.89, 5.22], "O60": [0.0, 1.75, 10.65], "O61": [-0.08, 3.71, 1.16], "O62": [7.08, 7.5, 3.71], "O63": [2.76, 10.75, 8.67], "O64": [1.24, 7.51, 9.92], "O65": [10.34, 6.47, 0.13], "O66": [8.16, 1.45, 9.95], "O67": [2.15, 7.98, 2.87], "O68": [8.76, 9.84, 3.85], "O69": [7.89, 5.47, 5.55], "O70": [9.85, 9.88, 6.76], "O71": [5.2, 9.53, 7.87], "O72": [10.32, 0.97, 8.2], "O73": [2.59, 10.44, 4.03], "O74": [3.85, 4.58, 8.75], "O75": [2.52, 3.27, 6.22], "Ta76": [1.1, 9.34, 3.69], "Ta77": [3.37, 2.61, 1.91], "Ta78": [4.61, 0.02, 3.74], "Ta79": [1.64, 9.44, 9.86], "Ta80": [-0.04, 2.52, 2.77], "Ta81": [3.16, 1.22, 9.7], "Ta82": [8.88, 4.51, 4.22], "Ta83": [5.29, 7.96, 3.55], "Ta84": [5.01, 10.03, 0.52], "Ta85": [-0.27, 8.85, 6.7], "Ta86": [9.63, 10.88, 5.09], "Ta87": [9.72, 8.22, -0.1], "Ta88": [4.08, 3.7, 7.03], "Ta89": [6.92, 3.82, 1.33], "Ta90": [2.92, 6.97, 6.23], "Ta91": [0.11, 2.85, 9.08], "Ta92": [0.8, 4.33, 5.88], "Ta93": [10.36, 4.92, 1.32], "Ta94": [4.39, 11.24, 7.65], "Ta95": [8.16, 3.8, 9.28], "Ta96": [2.38, 6.06, 2.94], "Ta97": [8.63, 6.63, 6.84], "Ta98": [8.56, 0.57, 0.56], "Ta99": [8.53, 0.69, 8.09], "Ta100": [6.61, 8.67, 8.83], "Ta101": [0.32, 0.05, 0.55], "Ta102": [9.0, 7.9, 3.32], "Ta103": [2.12, 6.02, 9.21], "Ta104": [7.01, 1.89, 5.72], "Yb105": [5.13, 5.49, 10.12]}}, "gap_in_hse06_ev": 4.85, "gap_in_r2scan_ev": 3.75, "levels": [{"charges": "0/−1", "above_valence_edge_in_hse06_ev": 1.75, "below_conduction_edge_in_hse06_ev": 3.11, "above_valence_edge_in_r2scan_ev": 0.77, "notes_on_hse06": ["Here the spin changes on the atoms beside the Yb, and hardly on the Yb itself."]}, {"charges": "−1/−2", "above_valence_edge_in_hse06_ev": 1.33, "below_conduction_edge_in_hse06_ev": 3.52, "above_valence_edge_in_r2scan_ev": 0.61, "notes_on_hse06": ["Here the spin changes on the atoms beside the Yb, and hardly on the Yb itself."]}, {"charges": "−2/−3", "above_valence_edge_in_hse06_ev": 5.02, "below_conduction_edge_in_hse06_ev": -0.17, "above_valence_edge_in_r2scan_ev": 3.39, "notes_on_hse06": ["Here it lies above the conduction edge, so charge −3 is at best metastable."]}, {"charges": "0/−2", "above_valence_edge_in_hse06_ev": 1.54, "below_conduction_edge_in_hse06_ev": 3.32, "above_valence_edge_in_r2scan_ev": 0.69}], "vertical_levels": [{"from_charge": "0", "to_charge": "−1", "above_valence_edge_in_hse06_ev": 5.59, "below_conduction_edge_in_hse06_ev": -0.73, "notes_on_hse06": ["Here it lies within the conduction band."]}, {"from_charge": "−1", "to_charge": "−2", "above_valence_edge_in_hse06_ev": 3.29, "below_conduction_edge_in_hse06_ev": 1.57}, {"from_charge": "−3", "to_charge": "−2", "above_valence_edge_in_hse06_ev": 4.0, "below_conduction_edge_in_hse06_ev": 0.85}], "states_in_hse06": [{"charge": "0", "unpaired_electrons": 1, "carriers": "on or beside the defect", "lowest_of_the_charges_tried_at_fermi_levels": "below 1.54 eV", "formation_energy_in_r2scan_ev": 3.95, "bonds_of_the_added_Yb": "O at 2.08, O at 2.10, O at 2.16, O at 2.20, O at 2.24 Å", "new_bonds_between_anions": ["O2–O19 at 1.47 Å"], "atoms_with_most_spin": [{"atom": "Yb105", "spin": 0.98}], "other_minima": [{"uncorrected_energy_over_this_in_hse06_ev": 0.37, "unpaired_electrons": 1}, {"uncorrected_energy_over_this_in_hse06_ev": 0.79, "unpaired_electrons": 1, "carriers": "some trapped elsewhere in the film"}, {"uncorrected_energy_over_this_in_hse06_ev": 0.82, "unpaired_electrons": 3}], "unpaired_electrons_tried_in_either_method": [1, 3], "starts": {"HSE06": 4, "r²SCAN": 21}, "largest_force_ev_per_angstrom": 0.042, "relaxed_positions_of_atoms_that_moved_over_0.15_angstrom": {"O1": [8.34, 7.88, 9.68], "O2": [5.14, 3.72, 1.03], "O3": [7.78, 10.11, 8.64], "O16": [1.52, 1.88, 2.04], "O18": [6.66, 3.84, 10.17], "O19": [5.64, 5.09, 1.17], "O21": [9.33, 5.99, 2.94], "O23": [9.82, 3.35, 9.65], "O27": [4.07, 1.99, 3.26], "O30": [2.75, 4.49, 2.11], "O34": [8.65, 4.7, 0.59], "O42": [10.86, 8.22, 2.96], "O44": [3.5, 2.16, 0.08], "O45": [3.04, 5.99, 10.69], "O49": [0.83, 4.54, 9.53], "O50": [0.59, 6.09, 2.46], "O52": [4.29, 6.41, 3.21], "O53": [8.39, 5.33, 8.12], "O56": [1.77, 2.04, 8.82], "O64": [1.1, 7.59, 9.84], "O65": [10.51, 6.51, 0.17], "O66": [8.06, 1.18, 9.89], "O73": [2.55, 10.65, 4.0], "O74": [3.6, 4.44, 8.69], "Ta77": [3.19, 2.73, 1.85], "Ta89": [7.2, 3.78, 1.27], "Ta93": [10.46, 5.06, 1.44], "Ta95": [8.18, 3.74, 9.04], "Ta99": [8.53, 0.48, 8.07], "Ta100": [6.53, 8.45, 8.82], "Ta103": [1.96, 6.02, 9.23], "Yb105": [4.94, 5.29, 10.15]}}, {"charge": "−1", "unpaired_electrons": 2, "carriers": "on or beside the defect", "formation_energy_in_r2scan_ev": 4.71, "correction_included_in_hse06_ev": 0.0, "bonds_of_the_added_Yb": "O at 2.10, O at 2.10, O at 2.21, O at 2.22, O at 2.23, O at 2.61 Å", "atoms_with_most_spin": [{"atom": "Yb105", "spin": 0.98}, {"atom": "O19", "spin": 0.9, "from_the_added_atom_angstrom": 2.2, "bonds": "Ta at 2.06, Yb at 2.23 Å"}], "other_minima": [{"uncorrected_energy_over_this_in_hse06_ev": 0.33, "unpaired_electrons": 2, "carriers": "some trapped elsewhere in the film"}, {"uncorrected_energy_over_this_in_hse06_ev": 0.38, "unpaired_electrons": 2}], "unpaired_electrons_tried_in_either_method": [2], "starts": {"HSE06": 4, "r²SCAN": 11}, "largest_force_ev_per_angstrom": 0.04, "relaxed_positions_of_atoms_that_moved_over_0.15_angstrom": {"O2": [5.16, 3.58, 1.22], "O3": [7.75, 10.16, 8.64], "O16": [1.62, 1.89, 2.05], "O18": [6.53, 3.77, 10.16], "O19": [6.58, 5.74, 0.84], "O23": [9.88, 3.37, 9.6], "O27": [4.06, 1.97, 3.36], "O34": [8.7, 4.47, 0.42], "O45": [3.04, 5.99, 10.77], "O49": [0.89, 4.52, 9.5], "O66": [8.09, 1.26, 9.92], "O73": [2.55, 10.64, 4.01], "O74": [3.65, 4.53, 8.72], "Ta77": [3.41, 2.77, 1.85], "Ta89": [7.06, 3.79, 1.28], "Ta99": [8.51, 0.53, 8.1], "Ta100": [6.52, 8.46, 8.83], "Yb105": [4.98, 5.34, 10.31]}}, {"charge": "−2", "unpaired_electrons": 1, "carriers": "on or beside the defect", "lowest_of_the_charges_tried_at_fermi_levels": "above 1.54 eV", "formation_energy_in_r2scan_ev": 5.32, "correction_included_in_hse06_ev": 0.12, "bonds_of_the_added_Yb": "O at 2.06, O at 2.09, O at 2.11, O at 2.23, O at 2.25 Å", "atoms_with_most_spin": [{"atom": "Yb105", "spin": 0.99}], "unpaired_electrons_tried_in_either_method": [1], "starts": {"HSE06": 2, "r²SCAN": 10}, "largest_force_ev_per_angstrom": 0.029, "relaxed_positions_of_atoms_that_moved_over_0.15_angstrom": {"O6": [5.85, 6.87, 8.91], "O18": [6.45, 3.75, 10.17], "O19": [6.29, 5.55, 0.86], "O39": [7.51, 7.96, 7.11], "O45": [3.07, 6.0, 10.73], "O49": [0.94, 4.51, 9.48], "O74": [3.65, 4.55, 8.68]}}, {"charge": "−3", "unpaired_electrons": 0, "carriers": "on or beside the defect", "formation_energy_in_r2scan_ev": 8.72, "correction_included_in_hse06_ev": 0.39, "bonds_of_the_added_Yb": "O at 2.15, O at 2.20, O at 2.22, O at 2.36, O at 2.37 Å", "unpaired_electrons_tried_in_either_method": [0], "starts": {"HSE06": 1, "r²SCAN": 9}, "largest_force_ev_per_angstrom": 0.036, "relaxed_positions_of_atoms_that_moved_over_0.15_angstrom": {"O6": [5.87, 6.88, 8.75], "O18": [6.48, 3.73, 10.22], "O19": [6.42, 5.6, 0.97], "O23": [9.92, 3.4, 9.48], "O24": [7.3, 4.17, 3.07], "O26": [8.43, 2.86, 5.11], "O34": [8.79, 4.33, 0.29], "O39": [7.58, 8.02, 7.08], "O43": [1.42, 5.68, 7.06], "O45": [2.93, 5.98, 10.84], "O49": [0.9, 4.5, 9.47], "O64": [1.15, 7.59, 9.8], "O74": [3.57, 4.55, 8.69], "Ta100": [6.56, 8.53, 8.78], "Yb105": [5.02, 5.59, 10.24]}}]}